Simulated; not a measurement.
{"material": "amorphous SiO₂/largely crystalline HfO₂ with an oxide layer of 75% B and 25% Sn", "family": "dipole layers between amorphous silica and largely crystalline hafnia", "design": {"dopant": "Sn", "codopant": "B", "share": 75}, "added_cations_1e14_per_cm2": {"B": 5.44, "Sn": 1.81}, "method": "Learned potentials made this structure. NEP89 quenched the two films, and PET-MAD relaxed them, and then, with every mass set to 25 u, melted the middle of the stack at 5000 K, held it at 3200 K for 4.5 ps, cooled it to 1400 K in 9 ps and then to 100 K, and relaxed it. r²SCAN at 500 eV (PAW, Γ point, dipole correction) then relaxed it for up to 12 steps, towards 0.12 eV/Å. Atoms tagged 0 stayed where the potentials put them, and those tagged 2 moved as one body. The undoped stacks' and crystalline oxides' values were calculated beforehand in the DFT code, with the same PAW files. A threshold shift is the vacuum step of a blank, which is the same stack with a layer of HfO₂, less this stack's.", "check_against_measurements": "This method missed its check: for six elements, differences between mean shifts were 0.32 V off, where 0.25 was allowed and predicting no change gives 0.44. That supports a large change's direction, and not its size. The other quantities are unchecked. No measured shift was compared for B. No measured shift was compared for Sn.", "limits": "There is no silicon channel, gate metal or fixed charge, and the layer was put at the interface by hand. The potentials have no explicit long-range electrostatics. PET-MAD's energies favour large dipoles more than r²SCAN's do, so it probably exaggerates differences between layers. The slab's free faces can set its gap. The melt's height is fixed by an assumed volume for each oxide, which the added thickness mostly repeats.", "note": "This is one small glass. Its step scatters from glass to glass by 0.6 to 1.2 V, depending on the layer, so only the mean of many is a prediction. A state's shares are as the DFT code divides it among the atoms, and another division would give other shares.", "zero_of_the_shifts": "The blank only adds HfO₂ to HfO₂, which should shift nothing, yet its vacuum step lies 0.26 ± 0.05 V from that of the stack with no layer, for an unknown cause. So the zero of these shifts is unsure by about that much, and those from the blank were mostly more negative than the measured ones. This layer's mean shift is negative from the blank and positive from the stack with no layer, so the calculation doesn't show which way it moves a threshold.", "threshold_shift_of_all_cells_V": {"mean": -0.013, "standard_error": 0.08, "cells": 111, "mean_from_the_stack_with_no_layer": 0.24}, "r2SCAN": {"vacuum_step_hafnia_less_silica_eV": -1.864, "slab_gap_eV": 2.165, "highest_filled_state_shares": {"O": 0.95, "Si": 0.02, "Hf": 0.03, "Sn": 0.0, "B": 0.0}, "lowest_empty_state_shares": {"O": 0.53, "Si": 0.0, "Hf": 0.05, "Sn": 0.4, "B": 0.02}, "threshold_shift_V": 0.371, "largest_force_left_eV_per_angstrom": 0.508, "dopants": {"B": {"effective_coordination_number": 2.95, "oxygen_bond_angstrom": 1.368, "share_of_its_oxygens_on_Si": 0.21, "share_of_its_oxygens_on_Hf": 0.43}, "Sn": {"effective_coordination_number": 4.65, "oxygen_bond_angstrom": 2.017, "share_of_its_oxygens_on_Si": 0.0, "share_of_its_oxygens_on_Hf": 0.75}}, "Si_O_Si_bridges": 45, "oxygens_on_one_Si": 6, "O_O_bonds": 0}, "HSE06_on_that_structure": {"vacuum_step_hafnia_less_silica_eV": -1.986, "slab_gap_eV": 3.265}, "structure_from_the_learned_potentials": {"cell_angstrom": [10.5, 10.5, 29.0], "elements": "O Si Si O O Si Si O O Si O O Si O O O O O Si O O O O O O O O O Si O O Si O O O Si Si O O O Si O O O Si O O Si O O Si Si Si O Si O O O O Si O O Si Si Si O Si Si O O O O Hf Hf O Hf Hf O O O Hf Hf O O O O O O O O O O Hf O O O Hf Hf Hf O O O O O O Hf O Hf O O O O O O O O O Hf Hf Hf O O O Hf O O O Hf O O Hf Hf Hf O O Hf O O Hf O O Hf O Hf O O O Sn O O O B O Sn O O O O B B O B B O B", "tags": "100010111110100100110000101010101110111100001000010111000110101000100110121112112212122212122221121221112221121211222221211111121211212222111122111111111111111111111", "positions_angstrom": [[10.178, 10.475, 10.225], [2.773, 7.508, 6.203], [5.548, 6.995, 7.007], [3.584, 1.217, 7.948], [2.505, 2.547, 9.761], [3.217, 6.475, 8.714], [10.418, 4.925, 10.694], [3.468, 2.479, 12.096], [3.56, 0.293, 10.596], [3.959, 0.863, 12.11], [8.314, 2.515, 9.283], [2.497, 7.604, 7.803], [3.014, 4.243, 14.111], [8.548, 8.969, 6.045], [0.393, 4.509, 6.782], [10.132, 8.745, 12.236], [6.854, 7.806, 7.519], [10.115, 5.268, 9.145], [3.68, 1.484, 9.508], [4.486, 7.191, 12.525], [9.142, 8.653, 8.616], [6.147, 5.694, 6.246], [2.276, 0.732, 5.816], [8.913, 0.657, 7.583], [1.354, 4.287, 10.984], [10.33, 0.14, 5.438], [0.327, 0.648, 12.881], [8.212, 4.478, 7.489], [9.888, 10.311, 11.895], [4.796, 1.503, 5.666], [9.276, 3.953, 11.263], [2.027, 4.667, 6.736], [3.072, 6.691, 10.305], [8.28, 10.45, 12.228], [5.139, 2.175, 9.852], [0.05, 9.358, 9.036], [5.4, 3.772, 9.686], [4.498, 3.666, 14.394], [3.18, 0.233, 13.333], [1.869, 7.415, 12.369], [6.69, 4.342, 6.946], [7.545, 0.778, 5.322], [4.416, 7.71, 6.051], [2.776, 3.269, 6.326], [7.044, 0.702, 11.513], [5.593, 3.934, 8.089], [2.401, 5.958, 5.768], [9.656, 5.201, 7.598], [9.346, 6.672, 6.987], [7.368, 2.27, 11.75], [8.824, 0.057, 6.05], [2.824, 3.572, 11.016], [0.545, 7.701, 11.468], [0.844, 8.237, 9.939], [1.202, 10.078, 6.143], [2.55, 5.073, 8.224], [4.798, 6.534, 8.368], [5.578, 0.497, 12.187], [4.113, 4.431, 10.379], [6.364, 1.635, 6.079], [6.755, 4.337, 10.365], [6.475, 1.238, 7.661], [7.959, 3.289, 10.677], [3.366, 1.736, 6.433], [7.773, 1.135, 8.645], [0.888, 9.844, 7.734], [3.152, 6.552, 11.925], [8.456, 7.984, 7.311], [6.737, 3.186, 5.834], [3.045, 4.965, 12.564], [7.213, 0.281, 9.918], [1.851, 8.677, 5.55], [4.567, 3.25, 19.475], [4.638, 2.258, 23.252], [2.692, 2.242, 19.262], [8.068, 3.579, 19.554], [3.103, 0.599, 17.946], [2.887, 1.11, 23.676], [1.879, 7.058, 16.539], [8.53, 1.693, 19.053], [2.885, 10.175, 22.149], [6.391, 10.174, 22.147], [10.139, 7.723, 18.966], [4.638, 3.511, 21.67], [6.713, 7.517, 19.354], [6.39, 8.801, 23.617], [9.888, 8.8, 23.628], [8.149, 8.763, 21.666], [4.578, 4.675, 18.056], [2.886, 6.362, 23.677], [6.361, 9.988, 20.019], [4.638, 0.786, 21.861], [9.886, 4.92, 22.153], [8.138, 6.039, 21.857], [6.389, 1.109, 23.675], [4.619, 7.145, 18.027], [8.452, 8.622, 19.482], [4.638, 7.508, 23.249], [2.958, 6.01, 18.323], [1.13, 8.762, 21.666], [8.14, 3.513, 21.668], [9.892, 9.936, 20.156], [6.293, 4.789, 20.056], [10.465, 2.806, 17.875], [1.137, 0.79, 21.86], [2.885, 4.922, 22.155], [4.637, 6.036, 21.862], [1.146, 3.586, 19.363], [1.588, 4.633, 17.691], [6.39, 3.55, 23.623], [3.092, 9.991, 19.945], [8.14, 0.789, 21.857], [7.783, 1.588, 16.641], [2.422, 9.022, 17.554], [1.137, 3.511, 21.673], [2.884, 8.802, 23.617], [6.388, 6.361, 23.676], [8.14, 2.256, 23.251], [6.388, 4.923, 22.152], [1.592, 0.494, 14.554], [4.639, 8.761, 21.666], [6.574, 2.778, 15.04], [2.778, 1.018, 16.116], [6.622, 0.845, 18.477], [6.194, 6.699, 14.045], [4.842, 1.808, 18.013], [9.893, 4.451, 20.057], [8.14, 7.508, 23.248], [0.082, 1.36, 15.757], [9.884, 3.548, 23.627], [9.713, 0.9, 17.566], [0.276, 3.508, 15.95], [1.134, 7.51, 23.25], [2.837, 4.742, 20.006], [9.885, 6.357, 23.678], [9.888, 10.17, 22.151], [9.888, 1.105, 23.678], [1.136, 6.037, 21.862], [4.679, 8.607, 19.462], [2.831, 5.585, 15.044], [6.344, 2.312, 19.851], [1.16, 8.957, 19.45], [2.888, 3.551, 23.628], [1.137, 2.256, 23.255], [0.452, 5.466, 15.373], [7.776, 4.659, 17.937], [4.99, 9.835, 17.834], [6.285, 5.915, 18.167], [2.699, 7.46, 19.67], [6.699, 7.066, 16.373], [1.823, 3.2, 14.484], [5.705, 3.798, 15.005], [1.433, 9.146, 15.349], [5.966, 9.186, 15.832], [0.944, 0.243, 18.348], [6.059, 4.968, 15.666], [8.224, 9.868, 17.932], [10.238, 6.315, 11.452], [1.919, 8.478, 16.405], [5.025, 7.415, 13.771], [8.865, 3.393, 15.464], [7.775, 2.62, 15.732], [6.361, 6.246, 15.328], [4.516, 8.255, 14.689], [1.634, 6.033, 15.581]]}, "structure_after_r2SCAN": {"cell_angstrom": [10.5, 10.5, 29.0], "elements": "O Si Si O O Si Si O O Si O O Si O O O O O Si O O O O O O O O O Si O O Si O O O Si Si O O O Si O O O Si O O Si O O Si Si Si O Si O O O O Si O O Si Si Si O Si Si O O O O Hf Hf O Hf Hf O O O Hf Hf O O O O O O O O O O Hf O O O Hf Hf Hf O O O O O O Hf O Hf O O O O O O O O O Hf Hf Hf O O O Hf O O O Hf O O Hf Hf Hf O O Hf O O Hf O O Hf O Hf O O O Sn O O O B O Sn O O O O B B O B B O B", "tags": "100010111110100100110000101010101110111100001000010111000110101000100110121112112212122212122221121221112221121211222221211111121211212222111122111111111111111111111", "positions_angstrom": [[10.147, 10.5, 10.187], [2.773, 7.508, 6.203], [5.548, 6.995, 7.007], [3.584, 1.217, 7.948], [2.461, 2.506, 9.704], [3.217, 6.475, 8.714], [10.472, 4.982, 10.698], [3.449, 2.55, 12.065], [3.573, 0.311, 10.596], [3.988, 0.934, 12.075], [8.32, 2.521, 9.29], [2.497, 7.604, 7.803], [3.087, 4.698, 14.112], [8.548, 8.969, 6.045], [0.393, 4.509, 6.782], [10.197, 8.844, 12.26], [6.854, 7.806, 7.519], [10.115, 5.268, 9.145], [3.689, 1.476, 9.486], [4.655, 7.576, 12.175], [9.142, 8.653, 8.616], [6.147, 5.694, 6.246], [2.276, 0.732, 5.816], [8.913, 0.657, 7.583], [1.414, 4.332, 11.06], [10.33, 0.14, 5.438], [0.283, 0.857, 12.724], [8.212, 4.478, 7.489], [9.873, 10.376, 11.835], [4.796, 1.503, 5.666], [9.294, 4.039, 11.257], [2.027, 4.667, 6.736], [3.041, 6.748, 10.274], [8.274, 10.442, 12.222], [5.121, 2.197, 9.868], [0.05, 9.358, 9.036], [5.399, 3.793, 9.679], [4.508, 4.019, 14.452], [3.177, 0.321, 13.284], [1.996, 7.695, 12.359], [6.69, 4.342, 6.946], [7.545, 0.778, 5.322], [4.416, 7.71, 6.051], [2.776, 3.269, 6.326], [7.064, 0.738, 11.507], [5.593, 3.934, 8.089], [2.401, 5.958, 5.768], [9.656, 5.201, 7.598], [9.346, 6.672, 6.987], [7.444, 2.292, 11.753], [8.824, 0.057, 6.05], [2.808, 3.538, 10.894], [0.623, 7.807, 11.488], [0.873, 8.288, 9.948], [1.202, 10.078, 6.143], [2.55, 5.073, 8.224], [4.798, 6.534, 8.368], [5.595, 0.571, 12.192], [4.084, 4.447, 10.35], [6.364, 1.635, 6.079], [6.75, 4.342, 10.381], [6.475, 1.238, 7.661], [7.993, 3.328, 10.667], [3.366, 1.736, 6.433], [7.773, 1.135, 8.645], [0.888, 9.844, 7.734], [3.252, 6.827, 11.856], [8.456, 7.984, 7.311], [6.737, 3.186, 5.834], [3.228, 5.386, 12.64], [7.202, 0.3, 9.925], [1.851, 8.677, 5.55], [4.778, 3.723, 19.154], [4.88, 2.784, 22.889], [2.889, 2.756, 18.911], [8.356, 4.041, 19.206], [3.257, 1.156, 17.559], [3.129, 1.635, 23.313], [1.899, 7.606, 16.37], [8.746, 2.117, 18.8], [3.126, 10.701, 21.786], [6.632, 10.7, 21.784], [10.4, 8.21, 18.634], [4.879, 4.037, 21.307], [6.88, 8.022, 18.887], [6.632, 9.327, 23.254], [10.13, 9.326, 23.265], [8.39, 9.289, 21.302], [4.825, 5.19, 17.718], [3.127, 6.888, 23.314], [6.516, 10.476, 19.654], [4.88, 1.312, 21.498], [10.127, 5.446, 21.79], [8.379, 6.564, 21.494], [6.63, 1.635, 23.312], [4.828, 7.685, 17.432], [8.703, 9.09, 19.149], [4.879, 8.034, 22.886], [3.16, 6.442, 17.916], [1.371, 9.288, 21.302], [8.382, 4.039, 21.305], [10.122, 10.434, 19.765], [6.566, 5.305, 19.687], [10.596, 3.294, 17.629], [1.378, 1.315, 21.497], [3.126, 5.448, 21.792], [4.878, 6.562, 21.499], [1.346, 4.095, 19.069], [1.723, 5.17, 17.428], [6.631, 4.076, 23.26], [3.378, 10.489, 19.553], [8.381, 1.315, 21.494], [7.953, 2.036, 16.39], [2.798, 9.568, 17.14], [1.378, 4.037, 21.31], [3.125, 9.327, 23.254], [6.629, 6.886, 23.313], [8.381, 2.782, 22.888], [6.629, 5.448, 21.789], [1.571, 0.916, 14.312], [4.88, 9.287, 21.302], [6.626, 3.081, 14.797], [2.861, 1.595, 15.782], [6.871, 1.36, 18.144], [6.423, 7.032, 13.624], [5.04, 2.245, 17.72], [10.115, 4.996, 19.714], [8.381, 8.034, 22.885], [0.141, 1.869, 15.518], [10.125, 4.074, 23.264], [9.921, 1.322, 17.322], [0.269, 4.007, 15.684], [1.376, 8.035, 22.887], [3.084, 5.248, 19.635], [10.126, 6.883, 23.314], [10.129, 10.696, 21.788], [10.129, 1.631, 23.315], [1.377, 6.563, 21.498], [4.873, 9.108, 19.21], [2.916, 6.0, 15.131], [6.583, 2.85, 19.479], [1.393, 9.445, 19.135], [3.129, 4.077, 23.265], [1.378, 2.781, 22.892], [0.493, 5.992, 15.176], [8.061, 5.114, 17.555], [5.384, 10.309, 17.349], [6.558, 6.307, 17.865], [3.044, 7.945, 19.264], [6.964, 7.466, 15.936], [1.828, 3.706, 14.333], [5.803, 4.136, 14.798], [1.315, 9.653, 15.217], [5.487, 8.891, 16.012], [1.197, 0.696, 18.026], [6.31, 5.347, 15.296], [8.423, 10.307, 17.609], [10.397, 6.374, 11.486], [1.987, 9.005, 16.173], [5.31, 7.778, 13.328], [8.898, 3.836, 15.095], [7.874, 3.01, 15.418], [6.628, 6.578, 14.889], [4.777, 8.684, 14.234], [1.662, 6.524, 15.474]]}, "run_times": ["melt and quench of 2 cells with the learned potential PET-MAD, 64 runs (165 atoms): 3,891 to 7,274 s each on 4 vCPUs (AMD EPYC).", "r²SCAN relaxation, 127 runs (165 atoms): 132 to 909 s each on 16 vCPUs (AMD EPYC, Intel Xeon).", "HSE06 single point, 4 runs (165 atoms): 714 to 772 s each on 16 vCPUs (Intel Xeon)."]}